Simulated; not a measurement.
{"formula": "Sc4NiRh2Ga", "space_group": "R-3m", "property": "plasma frequency and Fermi velocity", "method": {"name": "r²SCAN", "program": "The DFT code and BoltzTraP2 26.3.1", "known_error": "In our tests on 28 metals, its plasma frequencies missed the measured ones by 13% in the median and were mostly too high, most of all in the magnets Fe and FeSn, at 1.7 and 2.6 times the measured."}, "notes": ["BoltzTraP2 interpolated the bands from 1248 irreducible k-points. The sums over the Fermi surface are at 300 K, without spin–orbit coupling. The plasma frequency is Drude's, unscreened. All electrons are taken to have one mean free path λ, which isn't calculated. Correlations that make electrons heavier are left out."], "values": {"plasma_frequency_eV": 4.88, "rms_fermi_velocity_1e5_m_per_s": 5.4, "resistivity_times_mean_free_path_1e-16_ohm_m2": 11.8, "lowest_plasma_frequency_eV": 4.69, "highest_plasma_frequency_eV": 4.97, "resistivity_times_mean_free_path_along_best_axis_1e-16_ohm_m2": 11.4, "resistivity_times_mean_free_path_along_worst_axis_1e-16_ohm_m2": 12.8}, "structure": {"cell": {"a": 4.568, "c": 22.493}, "sites": [["Sc", "6c", 0, 0, 0.1209], ["Sc", "6c", 0, 0, 0.3718], ["Ni", "3a", 0, 0, 0], ["Rh", "6c", 0, 0, 0.2504], ["Ga", "3b", 0, 0, 0.5]], "relaxed_in": "r²SCAN", "starting_structure": "a calculated one from the Alexandria database"}, "ground_state": {"method": "r²SCAN", "program": "dft", "energy_above_hull_meV_per_atom": 57, "magnetic_order": "none"}, "notes_on_the_results": {"notes": ["The plasma frequency is 4.97 eV in the ab plane and 4.69 along c, with a root mean square of 4.88. On their own k-mesh, these sums have 0.53 states per eV and atom at the Fermi level.", "The resistivity times λ is 11.4 × 10⁻¹⁶ Ω m² in the ab plane and 12.8 along c, with a harmonic mean of 11.8."]}, "run_times": {"this_property": ["r²SCAN single point with band energies (8 atoms, 392 k-points, bands at 58 k-points): 16 s on 4 vCPUs (AMD EPYC).", "r²SCAN single point with band energies, 6 runs (8 atoms, 392 k-points): from 11 s (bands at 169 k-points) to 24 s (bands at 1,248 k-points) on 16 vCPUs (AMD EPYC), summing to 95 s.", "BoltzTraP2, band interpolation and Boltzmann transport, 4 runs (8 atoms, 5 bands): from 4 s (58 irreducible k-points) to 11 s (1,248 irreducible k-points) on 4 vCPUs (AMD EPYC), summing to 24 s.", "Together these used 28 vCPU-minutes."]}}